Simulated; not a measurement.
{"formula": "CoTiO3", "space_group": "R-3", "property": "the electronic and static permittivities, Born charges and optical vibrations at Γ", "method": {"name": "the dielectric response, starting from the crystal as relaxed in r²SCANh", "program": "our DFT code", "run_in": "r²SCAN, with HSE06's ε∞", "as_run": ["A magnet's response isn't set up here in r²SCANh, so the crystal was relaxed again in r²SCAN. Its cell is then the same size, and its gap on the k-mesh is 1.31 eV."], "in_general": "Perturbation theory gives the electronic permittivity and, except in most magnets, the Born charges. Where it can't take the ground state's functional, another stands in. Harmonic vibrations give the ions' part. Against measurements, r²SCAN's electronic permittivity was typically 5% off (HSE06's 2%), at worst 31% high or 66% low, and the top frequency 3%. Across 120 crystals, r²SCAN's static permittivity was typically 4% off below 20, and 21% above. Our DFT code gives the electrons' response and force constants. A repeat uses VASP. Our own scripts take slopes where runs give only forces or Berry phases, impose symmetry and sum rules, find the modes, and apply Gonze and Lee's formulas.", "caveats": ["Our DFT code calculated the vibrations at Γ and the Born charges in r²SCAN, from the forces and the Berry phases with atoms moved, for the relaxed crystal, in its magnetic order. Perturbation theory here doesn't take that functional with spin, so the electronic permittivity is HSE06's, on the same structure. In our tests HSE06's electronic permittivity was 5% below the measured one in MnO, and 7 to 25% below PBEsol+U's in four oxides."]}, "notes": ["Our DFT code calculated the vibrations at Γ and the Born charges in r²SCAN, from the forces and the Berry phases with atoms moved, for the relaxed crystal, in its magnetic order. Perturbation theory here doesn't take that functional with spin, so the electronic permittivity is HSE06's, on the same structure. In our tests HSE06's electronic permittivity was 5% below the measured one in MnO, and 7 to 25% below PBEsol+U's in four oxides."], "values": {"electronic_permittivity": "5.25 (in HSE06, on the structure from r²SCAN)", "static_permittivity": 20.7, "refractive_index": "2.291 (in HSE06, on the structure from r²SCAN)", "birefringence": "0.175 (in HSE06, on the structure from r²SCAN)", "lowest_optical_vibration_at_Γ_in_cm⁻¹": "167 (in r²SCAN)", "highest_vibration_at_Γ_without_the_longitudinal_shift_in_cm⁻¹": "679 (in r²SCAN)", "highest_vibration_at_Γ_with_the_longitudinal_shift_in_cm⁻¹": 777}, "structure": {"cell": {"a": 5.049, "c": 13.836}, "sites": [["Co", "6c", 0, 0, 0.144], ["Ti", "6c", 0, 0, 0.3551], ["O", "18f", 0.0181, 0.3712, 0.9206]], "relaxed_in": "r²SCANh", "starting_structure": "a measured one from the Crystallography Open Database"}, "notes_on_the_results": {"notes": ["A magnet's response isn't set up here in r²SCANh, so the crystal was relaxed again in r²SCAN. Its cell is then the same size, and its gap on the k-mesh is 1.31 eV.", "Electronic permittivity ε∞, with the ions held: 5.51 in the plane of a and b and 4.72 along c, with a mean of 5.25. Well below the gap and above the vibrations, the mean gives a refractive index of 2.291, and the birefringence is 0.175, with the lower index for a field along c.", "Born charges in e, as means over directions: Co +2.35 (principal values +2.19, +2.19 and +2.67), Ti +5.26 (principal values +3.84, +5.97 and +5.97), O −2.54 (principal values −3.68, −2.53 and −1.41).", "Static permittivity, with the ions free and the cell held: 22.9 in the plane of a and b and 16.3 along c, with a mean of 20.7. Of the 15.4 that the ions add to the mean, 6.03 comes from the vibration at 298 cm⁻¹ (kinetic energy 74% O and 16% Co), 2.67 from that at 240 cm⁻¹ (52% Co and 46% O) and 2.19 from that at 510 cm⁻¹ (87% O and 12% Ti). The lowest vibration that adds 0.1 or more is at 230 cm⁻¹ (44% Co, 42% Ti and 15% O), and adds 1.25. The polar vibrations' mean frequency, weighted by what each adds and taken over inverse squares, is 307 cm⁻¹.", "Optical vibrations at Γ, without the longitudinal shift, run from 167 to 679 cm⁻¹, and number 27. The lowest one's kinetic energy is 88% Co and 11% Ti, and the highest one's 99% O. With the field that a long polar wave brings, the highest frequency in any direction is 777 cm⁻¹, and that vibration's kinetic energy is 68% O and 30% Ti.", "For comparison, the crystal was relaxed again and calculated wholly in PBEsol, with a U of 3.32 eV on Co. Its volume there is 0.1% smaller. That gives a mean electronic permittivity of 6.60 and a static one of 22.8, with the lowest vibration at 166 cm⁻¹."]}, "run_times": {"this_calculation": ["Our DFT code, r²SCAN single point (20 atoms, 49 k-points, spin-polarised): 22 s on 4 vCPUs (Intel Xeon).", "Our DFT code, r²SCAN single point (20 atoms, 242 k-points, spin-polarised): 34 s on 16 vCPUs (Intel Xeon).", "Our DFT code, r²SCAN relaxation (20 atoms, 49 k-points, spin-polarised, 7 steps): 27 s on 16 vCPUs (AMD EPYC).", "Our DFT code, r²SCAN single point with band energies, 2 runs (20 atoms, 242 k-points, spin-polarised): 25 s (bands at 18 k-points) and 28 s (bands at 47 k-points) on 16 vCPUs (AMD EPYC).", "Our DFT code, r²SCAN finite-difference Γ-point phonons with their ground state (20 atoms, 108 k-points, spin-polarised): 22 min on 16 vCPUs (Intel Xeon).", "Our DFT code, r²SCAN single point with Berry-phase polarisation, 11 runs (20 atoms, 8×8×8 k-mesh, spin-polarised): 1.7 to 12 min each on 16 vCPUs, summing to 82 min.", "Our DFT code, HSE06 single point (20 atoms, 49 k-points, spin-polarised): 1.8 min on 16 vCPUs (AMD EPYC).", "Our DFT code, HSE06 DFPT permittivity and Born charges with their ground state (20 atoms, 49 k-points, spin-polarised): 15 min on 32 vCPUs (Intel Xeon).", "Our DFT code, PBEsol+U single point, 4 runs (20 atoms, spin-polarised): from 4 s (32 k-points, light settings) to 10 s (49 k-points) on 4 vCPUs (AMD EPYC), summing to 24 s.", "Our DFT code, PBEsol+U single point (20 atoms, 242 k-points, spin-polarised): 7 s on 16 vCPUs (AMD EPYC).", "Our DFT code, PBEsol+U search for the lowest filling of the orbitals, 2 runs (20 atoms, 16 k-points, spin-polarised, light settings): 2 to 22 s each on 4 vCPUs (AMD EPYC).", "Our DFT code, PBEsol+U relaxation (20 atoms, 49 k-points, spin-polarised, 5 steps): 14 s on 16 vCPUs (AMD EPYC).", "Our DFT code, PBEsol+U single point with band energies, 2 runs (20 atoms, 242 k-points, spin-polarised): 11 s (bands at 48 k-points) and 14 s (bands at 29 k-points) on 16 vCPUs (AMD EPYC).", "Our DFT code, PBEsol+U DFPT Γ-point phonons, permittivity and Born charges with their ground state (20 atoms, 81 k-points, 200-point k-mesh for the field's response in a reduced basis, spin-polarised): 17 min on 16 vCPUs (AMD EPYC).", "Together these used 42 vCPU-hours."]}}